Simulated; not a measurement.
{"material": "amorphous SiO₂/largely crystalline HfO₂ with an oxide layer of Pr, at 10.9×10¹⁴ cations/cm²", "family": "thinner and thicker dipole layers between amorphous silica and largely crystalline hafnia", "design": {"dopant": "Pr", "codopant": null, "share": 50, "cations": 12}, "added_cations_1e14_per_cm2": {"Pr": 10.88}, "method": "Learned potentials made this structure. NEP89 quenched the two films, and PET-MAD relaxed them, and then, with every mass set to 25 u, melted the middle of the stack at 5000 K, held it at 3200 K for 4.5 ps, cooled it to 1400 K in 9 ps and then to 100 K, and relaxed it. r²SCAN in our DFT code at 500 eV (PAW, Γ point, dipole correction) then relaxed it for up to 12 steps, towards 0.12 eV/Å. Atoms tagged 0 stayed where the potentials put them, and those tagged 2 moved as one body. The undoped stacks' and crystalline oxides' values were calculated beforehand in our DFT code, with the same PAW files. A threshold shift is the vacuum step of a blank, which is the same stack with a layer of HfO₂, less this stack's. The learned potential is poor for open 4f shells, so it melted La in place of Pr, and only the DFT relaxation tells the two apart. There Pr is trivalent, with its 4f electrons held in the core, so their levels are left out of the gap. The blank's layer has as many cations as this one. What HSE06 adds to the blank is taken from a blank with eight. No cell was tested for whether bonds still join the silica to the hafnia.", "check_against_measurements": "At this dose the method failed its check. With La, Al and Y, mean shifts from the blank were 0.37 V off, where predicting no shift gives 0.29, though the three came out in the measured order. From the stack with no layer, which wasn't the check's zero, they were 0.20 V off. The measured values were interpolated or scaled from other doses, and the other elements and quantities are unchecked at this one. No measured shift was compared for Pr.", "limits": "There is no silicon channel, gate metal or fixed charge, and the layer was put at the interface by hand. The potentials have no explicit long-range electrostatics. PET-MAD's energies favour large dipoles more than r²SCAN's do, so it probably exaggerates differences between layers. The slab's free faces can set its gap. The melt's height is fixed by an assumed volume for each oxide, which the added thickness mostly repeats.", "note": "This is one small glass. Its step scatters from glass to glass by 0.6 to 1.2 V, depending on the layer, so only the mean of many is a prediction. A state's shares are as our DFT code divides it among the atoms, and another division would give other shares.", "caution": "Some of these results are doubtful; see the notes after them.", "zero_of_the_shifts": "The blank only adds HfO₂ to HfO₂, which should shift nothing, yet its vacuum step lies 0.41 ± 0.05 V from that of the stack with no layer, for an unknown cause. So the zero of these shifts is unsure by about that much, and those from the blank were mostly more negative than the measured ones.", "threshold_shift_of_all_cells_V": {"mean": -0.858, "standard_error": 0.08, "cells": 127, "mean_from_the_stack_with_no_layer": -0.445}, "r2SCAN": {"vacuum_step_hafnia_less_silica_eV": 0.103, "slab_gap_eV": 3.784, "highest_filled_state_shares": {"O": 0.93, "Si": 0.0, "Hf": 0.01, "Pr": 0.05}, "lowest_empty_state_shares": {"O": 0.71, "Si": 0.23, "Hf": 0.01, "Pr": 0.05}, "threshold_shift_V": -2.894, "largest_force_left_eV_per_angstrom": 0.06, "dopants": {"Pr": {"effective_coordination_number": 5.61, "oxygen_bond_angstrom": 2.417, "share_of_its_oxygens_on_Si": 0.29, "share_of_its_oxygens_on_Hf": 0.67}}, "Si_O_Si_bridges": 42, "oxygens_on_one_Si": 12, "O_O_bonds": 0}, "structure_from_the_learned_potentials": {"cell_angstrom": [10.5, 10.5, 31.0], "elements": "O O O O O O Si O O O O Si O Si O O O O O O Si Si O O O Si O O Si Si O O Si O O O Si Si O O O Si O Si O Si O O O O O Si Si Si O O Si Si O Si O Si O Si O O O Si O O O Si O Hf Hf O O Hf O Hf Hf O O Hf O O Hf O O O O O Hf Hf Hf O O O O O O Hf O Hf O O O Hf O Hf O Hf Hf Hf O O Hf O O O O O O Hf O O O O O O O O Hf O O O Hf Hf O O Hf Hf O O Pr O O O O O Pr O Pr Pr Pr Pr O Pr O Pr O O O Pr O O O O Pr Pr O O Pr O", "tags": "011100101001001010101011100101000010110010110100011001110010010011011101122211221122222221111111222122221222111221111121211112221121122121222111111111111111111111111111111111", "positions_angstrom": [[5.513, 0.102, 5.641], [2.058, 1.93, 10.901], [2.071, 6.873, 10.854], [7.813, 4.807, 11.313], [1.048, 9.253, 6.404], [4.401, 6.578, 8.529], [4.322, 3.649, 9.742], [0.268, 1.223, 5.6], [3.862, 0.554, 12.135], [9.171, 1.807, 7.586], [7.974, 6.078, 5.472], [5.24, 1.071, 11.353], [6.774, 4.021, 6.45], [9.333, 6.546, 8.213], [5.878, 2.281, 14.638], [2.059, 8.61, 8.718], [1.518, 9.345, 11.055], [5.366, 3.629, 8.532], [9.092, 6.62, 9.865], [2.837, 3.448, 9.091], [5.192, 7.643, 9.448], [8.251, 4.642, 6.25], [9.552, 5.05, 13.385], [10.076, 0.634, 10.131], [7.939, 7.171, 12.313], [6.03, 10.327, 8.655], [4.247, 4.987, 6.487], [6.002, 0.165, 10.223], [10.263, 1.562, 8.738], [2.475, 8.34, 10.242], [8.074, 7.434, 7.659], [4.642, 2.486, 6.233], [9.298, 1.867, 5.966], [9.106, 3.44, 5.528], [2.612, 2.498, 13.533], [2.879, 0.58, 6.14], [7.127, 1.79, 13.743], [2.779, 5.488, 11.456], [4.71, 0.629, 8.114], [7.489, 8.835, 5.545], [3.519, 2.224, 19.342], [4.408, 0.924, 6.524], [3.063, 5.652, 12.994], [2.759, 2.246, 17.827], [7.22, 0.104, 7.601], [8.09, 4.507, 12.929], [5.75, 8.758, 8.418], [9.016, 5.047, 7.64], [2.831, 7.26, 6.584], [4.115, 4.982, 10.671], [0.99, 0.664, 12.68], [1.318, 0.357, 6.52], [1.547, 7.996, 7.311], [1.592, 3.231, 10.096], [10.256, 1.419, 15.738], [1.513, 4.473, 11.141], [7.268, 7.373, 6.225], [4.265, 6.544, 6.907], [7.761, 0.527, 14.494], [5.257, 3.793, 6.919], [1.049, 0.831, 8.057], [7.753, 6.394, 10.904], [5.643, 7.14, 6.265], [7.098, 10.354, 5.99], [4.831, 2.515, 10.767], [4.091, 8.371, 10.425], [0.276, 7.023, 7.593], [2.447, 1.409, 12.386], [8.22, 2.889, 13.243], [0.205, 3.023, 9.316], [8.124, 0.929, 5.328], [0.222, 10.329, 11.439], [5.753, 9.86, 21.967], [0.58, 1.909, 25.242], [0.58, 7.164, 25.24], [5.832, 3.062, 25.663], [4.247, 10.356, 19.894], [7.304, 8.692, 17.694], [9.334, 8.313, 25.664], [9.331, 9.748, 24.136], [7.913, 5.15, 17.993], [9.258, 9.96, 22.025], [2.325, 8.311, 25.666], [7.58, 7.165, 25.245], [7.579, 0.659, 23.655], [4.079, 0.659, 23.653], [2.33, 4.498, 24.143], [5.83, 8.313, 25.672], [9.33, 5.871, 25.613], [5.934, 4.552, 22.054], [8.851, 1.856, 21.636], [2.734, 9.897, 21.964], [9.906, 8.623, 19.33], [4.214, 5.606, 21.57], [0.255, 1.041, 21.493], [0.3, 2.554, 20.107], [7.583, 3.386, 23.848], [4.08, 5.91, 23.658], [0.583, 5.902, 23.66], [9.968, 7.494, 21.062], [0.582, 3.376, 23.851], [4.079, 7.161, 25.244], [5.827, 0.621, 25.61], [2.329, 9.746, 24.135], [9.156, 9.561, 17.499], [0.58, 8.626, 23.842], [2.333, 5.869, 25.614], [5.832, 4.502, 24.139], [6.605, 6.81, 17.898], [7.549, 0.199, 21.128], [9.118, 4.707, 22.069], [5.83, 9.75, 24.14], [9.334, 4.5, 24.142], [7.623, 3.399, 21.497], [3.849, 4.758, 19.856], [2.772, 7.014, 16.867], [6.464, 7.037, 14.288], [3.941, 2.365, 16.738], [2.328, 3.058, 25.671], [6.823, 5.063, 13.751], [4.08, 3.384, 23.854], [1.807, 0.969, 17.69], [2.327, 4.653, 22.043], [4.009, 1.047, 21.471], [7.793, 1.121, 19.286], [9.329, 0.619, 25.608], [4.081, 8.633, 23.855], [0.579, 0.652, 23.656], [0.961, 5.304, 19.911], [6.036, 1.905, 21.157], [7.579, 5.912, 23.66], [6.404, 1.146, 12.431], [4.174, 8.639, 21.039], [9.33, 3.061, 25.668], [5.828, 5.871, 25.613], [6.287, 4.067, 17.492], [7.58, 1.915, 25.238], [0.952, 6.308, 21.587], [7.579, 8.633, 23.854], [2.329, 0.616, 25.607], [4.079, 1.911, 25.239], [2.042, 3.555, 20.218], [5.488, 7.145, 21.488], [3.335, 9.544, 15.628], [2.967, 7.471, 14.669], [7.721, 8.921, 19.835], [5.937, 10.071, 17.314], [9.676, 9.426, 12.22], [2.235, 1.982, 21.632], [1.077, 8.028, 18.588], [9.66, 9.842, 15.021], [7.42, 8.241, 15.581], [4.52, 5.894, 17.872], [4.172, 3.933, 14.751], [0.387, 3.313, 14.636], [7.756, 6.741, 21.388], [1.934, 4.624, 15.458], [5.837, 1.948, 18.424], [9.118, 6.852, 18.356], [9.957, 1.623, 18.087], [5.007, 6.164, 15.35], [0.161, 10.44, 19.84], [2.733, 7.178, 21.523], [2.891, 9.294, 17.914], [7.674, 4.525, 19.854], [5.16, 8.322, 13.689], [6.39, 6.89, 10.2], [4.152, 7.808, 19.228], [5.315, 10.297, 15.023], [0.81, 5.825, 17.555], [1.851, 3.584, 18.067], [9.436, 4.213, 17.1], [10.374, 7.158, 12.488], [0.556, 7.921, 14.4]]}, "structure_after_r2SCAN": {"cell_angstrom": [10.5, 10.5, 31.0], "elements": "O O O O O O Si O O O O Si O Si O O O O O O Si Si O O O Si O O Si Si O O Si O O O Si Si O O O Si O Si O Si O O O O O Si Si Si O O Si Si O Si O Si O Si O O O Si O O O Si O Hf Hf O O Hf O Hf Hf O O Hf O O Hf O O O O O Hf Hf Hf O O O O O O Hf O Hf O O O Hf O Hf O Hf Hf Hf O O Hf O O O O O O Hf O O O O O O O O Hf O O O Hf Hf O O Hf Hf O O Pr O O O O O Pr O Pr Pr Pr Pr O Pr O Pr O O O Pr O O O O Pr Pr O O Pr O", "tags": "011100101001001010101011100101000010110010110100011001110010010011011101122211221122222221111111222122221222111221111121211112221121122121222111111111111111111111111111111111", "positions_angstrom": [[5.513, 0.102, 5.641], [2.087, 1.897, 10.878], [2.031, 6.846, 10.767], [7.901, 4.889, 11.224], [1.048, 9.253, 6.404], [4.401, 6.578, 8.529], [4.325, 3.647, 9.745], [0.268, 1.223, 5.6], [3.932, 0.607, 12.158], [9.171, 1.807, 7.586], [7.974, 6.078, 5.472], [5.306, 1.096, 11.361], [6.774, 4.021, 6.45], [9.333, 6.546, 8.213], [6.045, 2.365, 14.478], [2.059, 8.61, 8.718], [1.502, 9.306, 11.062], [5.366, 3.629, 8.532], [9.143, 6.704, 9.84], [2.837, 3.448, 9.091], [5.197, 7.644, 9.455], [8.251, 4.642, 6.25], [9.705, 5.161, 13.249], [10.097, 0.642, 10.133], [8.035, 7.259, 12.267], [6.03, 10.327, 8.655], [4.247, 4.987, 6.487], [6.005, 0.162, 10.213], [10.263, 1.562, 8.738], [2.471, 8.327, 10.235], [8.074, 7.434, 7.659], [4.642, 2.486, 6.233], [9.298, 1.867, 5.966], [9.106, 3.44, 5.528], [2.678, 2.648, 13.45], [2.879, 0.58, 6.14], [7.312, 1.898, 13.611], [2.785, 5.503, 11.418], [4.71, 0.629, 8.114], [7.489, 8.835, 5.545], [3.938, 2.471, 19.186], [4.408, 0.924, 6.524], [3.109, 5.781, 12.922], [3.148, 2.483, 17.692], [7.22, 0.104, 7.601], [8.243, 4.587, 12.821], [5.75, 8.758, 8.418], [9.016, 5.047, 7.64], [2.831, 7.26, 6.584], [4.128, 4.995, 10.644], [1.091, 0.665, 12.688], [1.318, 0.357, 6.52], [1.547, 7.996, 7.311], [1.604, 3.214, 10.105], [10.606, 1.62, 15.607], [1.546, 4.45, 11.151], [7.268, 7.373, 6.225], [4.265, 6.544, 6.907], [8.04, 0.713, 14.378], [5.257, 3.793, 6.919], [1.049, 0.831, 8.057], [7.816, 6.476, 10.873], [5.643, 7.14, 6.265], [7.098, 10.354, 5.99], [4.881, 2.537, 10.77], [4.084, 8.359, 10.426], [0.276, 7.023, 7.593], [2.514, 1.474, 12.398], [8.381, 2.974, 13.034], [0.219, 3.018, 9.312], [8.124, 0.929, 5.328], [0.271, 10.374, 11.454], [6.242, 10.09, 21.748], [1.078, 2.143, 25.014], [1.079, 7.398, 25.012], [6.332, 3.296, 25.435], [4.747, 10.626, 19.64], [7.644, 8.922, 17.539], [9.833, 8.547, 25.437], [9.83, 9.982, 23.908], [8.349, 5.34, 17.771], [9.736, 10.187, 21.797], [2.824, 8.545, 25.438], [8.078, 7.399, 25.017], [8.078, 0.893, 23.427], [4.578, 0.893, 23.425], [2.829, 4.732, 23.915], [6.329, 8.547, 25.444], [9.829, 6.105, 25.386], [6.418, 4.765, 21.826], [9.309, 2.07, 21.432], [3.265, 10.124, 21.714], [10.316, 8.825, 19.165], [4.723, 5.841, 21.345], [0.708, 1.266, 21.279], [0.732, 2.788, 19.94], [8.082, 3.62, 23.621], [4.579, 6.144, 23.43], [1.082, 6.136, 23.432], [10.444, 7.752, 20.919], [1.08, 3.61, 23.623], [4.578, 7.395, 25.016], [6.326, 0.855, 25.382], [2.828, 9.98, 23.907], [9.513, 9.708, 17.277], [1.079, 8.86, 23.614], [2.832, 6.103, 25.387], [6.33, 4.736, 23.911], [7.109, 6.969, 17.508], [8.017, 0.432, 20.921], [9.597, 4.899, 21.856], [6.328, 9.984, 23.913], [9.833, 4.734, 23.914], [8.102, 3.622, 21.269], [4.268, 5.017, 19.637], [3.16, 7.199, 16.829], [6.686, 7.144, 14.165], [4.303, 2.708, 16.598], [2.827, 3.292, 25.443], [7.011, 5.134, 13.689], [4.579, 3.618, 23.626], [2.27, 1.158, 17.542], [2.823, 4.928, 21.839], [4.451, 1.285, 21.253], [8.274, 1.342, 19.068], [9.828, 0.853, 25.381], [4.58, 8.867, 23.628], [1.078, 0.886, 23.429], [1.392, 5.542, 19.779], [6.503, 2.119, 20.906], [8.078, 6.146, 23.433], [6.541, 1.149, 12.359], [4.755, 8.88, 20.76], [9.829, 3.295, 25.44], [6.327, 6.105, 25.385], [6.738, 4.21, 17.421], [8.079, 2.149, 25.01], [1.486, 6.624, 21.384], [8.078, 8.867, 23.626], [2.828, 0.85, 25.379], [4.578, 2.145, 25.011], [2.466, 3.795, 20.074], [6.012, 7.357, 21.232], [3.653, 9.675, 15.492], [3.202, 7.562, 14.615], [8.122, 9.12, 19.628], [6.317, 10.337, 17.12], [9.711, 9.512, 12.26], [2.688, 2.231, 21.471], [1.511, 8.256, 18.498], [9.964, 10.067, 14.866], [7.597, 8.501, 15.344], [4.992, 6.088, 17.678], [4.356, 4.051, 14.612], [0.544, 3.66, 14.695], [8.278, 6.877, 21.133], [2.24, 4.932, 15.403], [6.21, 2.066, 18.254], [9.563, 7.006, 18.285], [10.412, 1.763, 17.934], [5.222, 6.234, 15.213], [0.585, 10.663, 19.621], [3.286, 7.439, 21.215], [3.326, 9.478, 17.754], [8.171, 4.834, 19.68], [5.358, 8.356, 13.516], [6.421, 6.921, 10.192], [4.863, 8.102, 18.918], [5.685, 10.32, 14.837], [1.229, 6.03, 17.475], [2.179, 3.772, 17.931], [9.869, 4.464, 16.769], [10.496, 7.278, 12.459], [0.808, 8.046, 14.321]]}, "notes_on_the_results": {"known_limit": "Where our DFT code holds a lanthanide's 4f shell in the core, it uses pslibrary's PAW files with an added f projector. That projector was set by agreement with VASP, so a repeat in VASP isn't wholly independent. "}, "run_times": ["melt and quench of 2 cells with the learned potential PET-MAD, 64 runs (174 atoms): 2,315 to 6,805 s each on 4 vCPUs (AMD EPYC, Intel Xeon).", "r²SCAN relaxation in our DFT code, 128 runs (174 atoms): 188 to 1,014 s each on 16 vCPUs (AMD EPYC, Intel Xeon).", "HSE06 single point in our DFT code, 4 runs (174 atoms): 614 to 946 s each on 16 vCPUs (AMD EPYC, Intel Xeon)."]}